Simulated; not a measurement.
{"material": "A free film of wurtzite (P6₃mc) AlN with (0001) faces, 4 layers of cations thick, in a 2×2 cell, at its crystal's own lattice, with 1 × (N³⁻ added on the polarisation's positive face and N³⁻ taken off on its negative one) in the cell", "series": ["A free film of wurtzite (P6₃mc) AlN with (0001) faces, in a 2×2 cell, at its crystal's own lattice, with 1 × (N³⁻ added on the polarisation's positive face and N³⁻ taken off on its negative one) in the cell. What changes is the thickness.", "A free film of a compound in the phase wurtzite (P6₃mc) with (0001) faces, 4 layers of cations thick, in a 2×2 cell, at its crystal's own lattice, with 1 × (N³⁻ added on the polarisation's positive face and N³⁻ taken off on its negative one) in the cell. What changes is the compound.", "A free film of wurtzite (P6₃mc) AlN with (0001) faces, 4 layers of cations thick, in a 2×2 cell, at its crystal's own lattice. What changes is what cancels the polarisation's bound charge."], "method": "Plane-wave PAW DFT in VASP 6.6.1, with static nuclei and a 600 eV cutoff, on a neutral periodic film of Al16N16 with 14 Å of vacuum and a dipole correction. It was cut from the crystal's r²SCAN+rVV10 structure (indexed on a cell of 3.102, 3.102 and 4.970 Å at 90.0°, 90.0° and 120.0°), with a face of 6.203 × 6.203 Å at 60.0°. Energies are on a 3×3 k-mesh. There is no vibrational energy, substrate or electrode. The learned potential PET-MAD, with an electrostatic term of ours, relaxed 738 arrangements of a face on 1 cut of the crystal, with the inside held, and then 20 whole films. With its steps, r²SCAN+rVV10 relaxed 2 structures, and this is the lowest that keeps the phase. The others ended +0.06 eV from it. No larger cell was searched, and no other phase unless the film fell into it. Its cations were cut only as they can be in the face's smallest cell. Every atom was free, with no symmetry. The other functionals' values are single points on that structure and on its crystal's. By our own marks, a film keeps its phase if at most a twentieth of its middle layers' bonds break, as few are new, and as vectors they lie within 0.28 Å of the crystal's on average. A bond that moves by over 1.2 Å counts as broken.", "known_errors": ["We have no measured energy for this sort of ending.", "The crystals' ionisation energies in HSE06, one-shot or self-consistent, against 9 from photoemission on oxides and GaN: 7% off on average (our mark is 10%), and 3 are too large in size; the changes between them are 71% off (mark 50%), and 24 of 27 go the right way. This missed our marks.", "A search with twice the effort, from another seed, found a lower form, by over 0.02 J/m², in 3 of 34 films with an ending or moved ions that keep their phase. The largest gain was 0.09 J/m², or 8% of their mean surface energy.", "The records give the forms so found, but a film with no such start may have missed as much.", "In PBEsol, Quantum ESPRESSO's energies for each area differ from VASP's by 1.1% on average, in 82 of our bare films.", "On average over the 39 of our bare AlN films that had both, one-shot HSE06 differs from self-consistent HSE06 by 0.2% in the energy for each area, +0.12 eV (+1.9%) in the ionisation energy and +0.01 eV (+0.3%) in the gap."], "doubts": ["Some of these results are doubtful; see the notes after them."], "thickness_at_the_crystal's_density_nm": 0.99, "r²SCAN+rVV10_phase": "Of the 48 bonds that its middle has as cut, it has broken 0, and it has made 0 new. As vectors they lie 0.16 Å from the crystal's. The coordination there is 4.0. So it keeps its phase.", "energies": {"about": "The film's energy over that of its crystal, for the area of its two faces, so it's their mean.", "surface_energy_J_per_m2": {"r²SCAN+rVV10": 3.594, "r²SCAN": 3.397, "PBEsol": 3.206, "LDA": 3.355, "spread_as_percent_of_the_main_value": 11}, "the_compound's_usual_phase": "wurtzite (P6₃mc)", "the_film's_energy_over_that_phase's_crystal_meV_per_cation": {"r²SCAN+rVV10": 934.4, "r²SCAN": 883.3, "PBEsol": 833.7, "LDA": 872.3}, "energy_of_the_change_from_the_bare_film_eV": {"for": "each pair of charges", "r²SCAN+rVV10": 4.663, "r²SCAN": 4.559, "PBEsol": 3.972, "LDA": 4.688, "methods_agree_on_the_sign": "yes"}}, "r²SCAN+rVV10_stress": {"about": "The film's stress beyond its crystal's, as the mean of its two faces. It's positive where a face would shrink, and x is along the cell's first axis.", "surface_stress_N_per_m": {"xx": -0.7, "yy": -0.69, "xy": 0.01}}, "r²SCAN+rVV10_polarisation": {"the_crystal's_bound_charge_by_formal_charges": "2.84 e on each face of the cell (136 μC/cm²), positive on the top", "opposite_charge_of_the_moved_ions_e": 3, "cations'_mean_shift_against_the_anions_along_x_y_and_the_normal_A": {"in_the_crystal": [0.0, 0.0, 0.588], "in_the_film's_middle": [-0.001, 0.0, 0.57]}, "about_that_shift": "The film's is only rough, and can be about 0.1 Å off. It's taken from the anions that are bonded to its middle cations, so it weighs them unevenly and takes in the next layers too."}, "levels_eV": {"the_top's_vacuum_over_the_bottom's": {"r²SCAN+rVV10": -0.03, "r²SCAN": -0.03, "PBEsol": -0.07, "LDA": -0.08}, "a_triplet's_energy_over_this_state_in_r²SCAN+rVV10": "about 0.7. "}, "r²SCAN+rVV10_structure": {"about": "Coordinations are Hoppe's effective ones, with their weighted bond lengths. An anion's charge is Bader's, with its hydrogens'. A face's anions are those down to 1.2 Å under its outer layer of cations.", "space_group_within_0.05_A": "Cm", "its_cut_leaves_two_like_faces": false, "the_crystal": {"coordination": 4.0, "bond_A": 1.888, "bader_charge_e": 2.42, "anions": ["8 N on 4 cations at 1.89 Å, -2.42 e"]}, "layers_of_cations_from_the_top": {"coordination": [3.7, 4.0, 4.0, 3.1], "bond_A": [1.898, 1.89, 1.882, 1.817], "bader_charge_e": [2.37, 2.41, 2.42, 2.29]}, "spacings_between_them_A": [2.477, 2.483, 2.459], "their_changes_from_the_crystal's_percent": [-0.3, -0.1, -1.0], "each_face's_anions_and_any_foreign_ones_inside": {"top": ["1 N on 3 cations at 1.91 Å, -2.11 e", "4 N on 4 cations at 1.91 Å, -2.40 e"], "bottom": ["3 N on 3 cations at 1.79 Å, -2.31 e"]}, "cell_A": [[6.203, 0.0, 0.0], [3.102, 5.372, 0.0], [0.0, 0.0, 23.2]], "fractional_positions": {"N": "0.4945 0.5028 0.6976; 0.8270 0.8366 0.6355; 0.3245 0.8412 0.6149; 0.3245 0.3344 0.6149; 0.8297 0.3352 0.6141; 0.1535 0.6733 0.5127; 0.6631 0.1620 0.5118; 0.6631 0.6750 0.5118; 0.1614 0.1694 0.5115; 0.8243 0.3379 0.4075; 0.3244 0.3419 0.4061; 0.3244 0.8338 0.4061; 0.8319 0.8341 0.4037; 0.1531 0.1735 0.3041; 0.6585 0.1749 0.3024; 0.6585 0.6668 0.3024", "Al": "0.2005 0.6498 0.6514; 0.6402 0.2099 0.6512; 0.6402 0.6500 0.6512; 0.1589 0.1706 0.6216; 0.8262 0.8370 0.5457; 0.3301 0.3383 0.5346; 0.3301 0.8317 0.5346; 0.8214 0.3393 0.5335; 0.1558 0.6722 0.4316; 0.6641 0.6677 0.4297; 0.6641 0.1683 0.4297; 0.1543 0.1729 0.4292; 0.3455 0.2965 0.3253; 0.3455 0.8581 0.3253; 0.7817 0.8592 0.3234; 0.8232 0.3385 0.3223"}}, "notes_on_the_results": {"doubts": ["The gap of the film is closed in r²SCAN+rVV10, so electrons may have moved between its faces or into empty states. Its k-mesh is then too coarse, so its energies and the vacuum's step are unsure, and no band edge is given.", "Its polar shift is only rough, and can be off by up to 40% of the crystal's. It's taken from its middle cations' bonded anions alone, as the film is too thin or too rearranged for their whole cages.", "The bare film leaves this phase, so the energy of the change from it includes that, and is only rough. "]}, "run_times": ["a crystal's r²SCAN+rVV10 relaxation in VASP, with steps from PET-MAD, 4 runs (2 to 4 atoms): 84 to 162 s each on 8 vCPUs (AMD EPYC).", "a search of the faces with the learned potential PET-MAD, 5 runs (8 to 32 atoms): 173 to 656 s each on 16 vCPUs (AMD EPYC, Intel Xeon).", "a film's r²SCAN+rVV10 relaxation in VASP, with steps from PET-MAD, 2 runs (32 atoms): 1,393 to 1,575 s each on 16 vCPUs (AMD EPYC).", "relaxations with the learned potential PET-MAD, 2 runs (8 to 32 atoms): 22 to 28 s each on 8 vCPUs (AMD EPYC).", "a film's single points in VASP, in r²SCAN+rVV10, r²SCAN, PBEsol and the LDA, with Bader's charges by critic2 (32 atoms): 955 s on 16 vCPUs (Intel Xeon).", "a film's r²SCAN+rVV10 single point in VASP, as a triplet (32 atoms): 599 s on 16 vCPUs (AMD EPYC).", "a crystal's single points in VASP, in r²SCAN+rVV10, r²SCAN, PBEsol and the LDA, with Bader's charges by critic2, 3 runs (4 to 16 atoms): 78 to 229 s each on 8 vCPUs (AMD EPYC).", "a film's r²SCAN+rVV10 relaxation in VASP, with steps from PET-MAD, 4 runs (8 atoms): 183 to 2,007 s each on 8 vCPUs (AMD EPYC, Intel Xeon).", "a film's single points in VASP, in r²SCAN+rVV10, r²SCAN, PBEsol and the LDA, with Bader's charges by critic2 (8 atoms): 169 s on 8 vCPUs (AMD EPYC).", "a film's one-shot HSE06 single point in VASP, after one in r²SCAN+rVV10 (8 atoms): 66 s on 8 vCPUs (AMD EPYC).", "a film's HSE06 single point in VASP, after one in r²SCAN+rVV10 (8 atoms): 140 s on 8 vCPUs (AMD EPYC).", "a crystal's one-shot HSE06 single point in VASP, after one in r²SCAN+rVV10, 3 runs (4 to 16 atoms): 40 to 93 s each on 8 vCPUs (AMD EPYC).", "a crystal's HSE06 single point in VASP, after one in r²SCAN+rVV10 (4 atoms): 76 s on 16 vCPUs (Intel Xeon).", "a crystal's r²SCAN+rVV10 relaxation in VASP, with steps from PET-MAD (8 atoms): 309 s on 16 vCPUs (AMD EPYC)."]}